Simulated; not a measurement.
{"material": "Si/Si₀.₅Ge₀.₅ on Si₀.₅Ge₀.₅(001)", "family": "junctions of silicon, germanium and tin", "design": {"substrate": "Si0.5Ge0.5", "face": "001", "first": "Si", "second": "Si0.5Ge0.5"}, "junction": "Si/Si₀.₅Ge₀.₅ on Si₀.₅Ge₀.₅(001)", "substrate": "Si0.5Ge0.5", "face": "001", "method": "VASP. Each layer is strained to the substrate's lattice and relaxed in r²SCAN+rVV10. Its band edges are HSE06's, plus the shift that spin–orbit coupling gives the valence edge in r²SCAN. A superlattice of the two, relaxed in r²SCAN, lines them up. An alloy's conduction edge is the centre of its lowest unfolded valley. Its valence edge comes from the centre of its cell's three top levels, split again by the standard three-band formula, with its parents' calculated splitting under this strain and the cell's own strength of spin–orbit coupling.", "check_against_measurements": {"summary": "Against 19 measured junctions on (001), the barrier for holes missed by 0.10 eV on average, which passed narrowly. Most were measured by only one laboratory each, 17 have pure silicon as one side, and only three differ in tin, by up to 10%. The four barriers for electrons all join silicon to alloys with at most 35% germanium, so those in germanium-rich or tin alloys are unchecked, as are junctions of germanium with its tin alloys, the (110) face and the gaps.", "properties": {"barrier for holes": {"bar": "met", "least_change_taken_as_resolved": "0.2 eV"}, "barrier for electrons": {"bar": "missed, with only four measured junctions against the six needed, though those were 0.05 eV off on average", "least_change_taken_as_resolved": "0.2 eV"}}}, "limits": "The atoms are at rest and the interfaces abrupt. Each layer is taken as coherent and uniform, whether or not it could be grown so. This method's gaps are mostly too small, by up to about 0.3 eV in cubic III–V compounds, 0.5 in cubic II–VI ones and 0.9 in ZnO, so it can close a narrow gap that is really open. Against the centre of the top levels in cells of 256 atoms, in r²SCAN without spin–orbit coupling, an alloy's valence edge was mostly within 0.04 eV, but up to 0.12 too low in alloys of very unlike anions, whose highest, partly localised level lay up to 0.18 above it. The small cell also mixes the valleys, so the conduction edge can lie 0.3 eV above the cell's lowest level, and is then uncertain by about 0.1.", "definition": "A barrier is the step in energy that a carrier meets in passing from the first layer into the second, as the mean of the superlattice's two interfaces. For electrons it is the second layer's conduction edge less the first's, and for holes the first layer's valence edge less the second's.", "barriers_eV": {"HSE06": {"electrons": 0.44, "holes": -0.208}, "HSE06 with spin–orbit coupling": {"electrons": 0.44, "holes": -0.264}}, "alignment_as_calculated": "of type II, with electrons in the first layer and holes in the second, whose edges lie 0.53 eV apart", "first_layer": {"material": "Si", "cell": "four atoms", "unstrained_a_by_Vegards_law_A": 5.432, "mean_strain_in_plane_percent": 2.01, "strain_along_growth_axis_percent": -1.54, "mean_tensile_stress_in_plane_GPa": 3.5, "mean_bond_lengths_A": {"Si–Si": 2.372}, "band_gap_eV": {"HSE06": 0.794, "HSE06 with spin–orbit coupling": 0.793}, "HSE06_valleys_above_conduction_edge_eV": {"Δ": [0.33, 0.33, -0.0], "X": [0.47, 0.47, 0.18], "L": [1.13, 1.13, 1.13, 1.13], "Γ": [2.26]}, "r2SCAN_splitting_of_top_two_valence_bands_eV": 0.239, "structure_before_relaxing": {"cell_A": [[3.918, 0.0, 0.0], [0.0, 3.918, 0.0], [0.0, 0.0, 5.332]], "symbols": ["Si", "Si", "Si", "Si"], "positions_A": [[0.0, 0.0, 0.666], [1.959, 0.0, 1.999], [1.959, 1.959, 3.332], [0.0, 1.959, 4.665]]}, "structure_after_relaxing": {"cell_A": [[3.918, 0.0, 0.0], [0.0, 3.918, 0.0], [0.0, 0.0, 5.348]], "symbols": ["Si", "Si", "Si", "Si"], "positions_A": [[-0.0, 0.0, 0.669], [1.959, -0.0, 2.006], [1.959, 1.959, 3.343], [0.0, 1.959, 4.68]]}}, "second_layer": {"material": "Si0.5Ge0.5", "cell": "one special quasirandom structure of 32 atoms", "unstrained_a_by_Vegards_law_A": 5.541, "mean_strain_in_plane_percent": 0.0, "strain_along_growth_axis_percent": -0.26, "mean_tensile_stress_in_plane_GPa": 0.2, "mean_bond_lengths_A": {"Ge–Ge": 2.439, "Si–Ge": 2.396, "Si–Si": 2.359}, "band_gap_eV": {"HSE06": 1.027, "HSE06 with spin–orbit coupling": 0.968}, "HSE06_valleys_above_conduction_edge_eV": {"Δ": [0.06, 0.06, 0.0], "X": [0.2, 0.2, 0.13], "L": [0.46, 0.46, 0.46, 0.46], "Γ": [1.49]}, "splitting_of_top_two_valence_bands_from_its_parents_under_this_strain_eV": 0.0, "small_cells_own_highest_level_above_the_valence_edge_eV": 0.003, "structure_before_relaxing": {"cell_A": [[7.836, 0.0, 0.0], [0.0, 7.836, 0.0], [0.0, 0.0, 11.082]], "symbols": ["Ge", "Si", "Ge", "Ge", "Ge", "Ge", "Si", "Ge", "Si", "Si", "Si", "Ge", "Si", "Ge", "Ge", "Ge", "Ge", "Si", "Si", "Si", "Ge", "Ge", "Ge", "Si", "Si", "Si", "Ge", "Si", "Si", "Ge", "Si", "Si"], "positions_A": [[0.0, 0.0, 0.693], [1.959, 0.0, 2.078], [1.959, 1.959, 3.463], [0.0, 1.959, 4.848], [0.0, 0.0, 6.234], [1.959, 0.0, 7.619], [1.959, 1.959, 9.004], [0.0, 1.959, 10.389], [0.0, 3.918, 0.693], [1.959, 3.918, 2.078], [1.959, 5.877, 3.463], [0.0, 5.877, 4.848], [0.0, 3.918, 6.234], [1.959, 3.918, 7.619], [1.959, 5.877, 9.004], [0.0, 5.877, 10.389], [3.918, 0.0, 0.693], [5.877, 0.0, 2.078], [5.877, 1.959, 3.463], [3.918, 1.959, 4.848], [3.918, 0.0, 6.234], [5.877, 0.0, 7.619], [5.877, 1.959, 9.004], [3.918, 1.959, 10.389], [3.918, 3.918, 0.693], [5.877, 3.918, 2.078], [5.877, 5.877, 3.463], [3.918, 5.877, 4.848], [3.918, 3.918, 6.234], [5.877, 3.918, 7.619], [5.877, 5.877, 9.004], [3.918, 5.877, 10.389]]}, "structure_after_relaxing": {"cell_A": [[7.836, 0.0, 0.0], [0.0, 7.836, 0.0], [0.0, 0.0, 11.053]], "symbols": ["Ge", "Si", "Ge", "Ge", "Ge", "Ge", "Si", "Ge", "Si", "Si", "Si", "Ge", "Si", "Ge", "Ge", "Ge", "Ge", "Si", "Si", "Si", "Ge", "Ge", "Ge", "Si", "Si", "Si", "Ge", "Si", "Si", "Ge", "Si", "Si"], "positions_A": [[0.0, -0.0, 0.748], [1.976, -0.028, 2.099], [1.989, 1.974, 3.428], [-0.031, 1.99, 4.814], [-0.0, 0.0, 6.221], [1.977, 0.031, 7.628], [1.989, 1.977, 9.006], [0.031, 1.989, 10.385], [0.0, 3.918, 0.743], [1.973, 3.946, 2.046], [1.99, 5.862, 3.428], [0.031, 5.846, 4.814], [-0.0, 3.918, 6.218], [1.974, 3.888, 7.569], [1.989, 5.86, 9.006], [-0.031, 5.847, 10.385], [3.918, 0.0, 0.689], [5.86, 0.028, 2.099], [5.847, 1.974, 3.428], [3.946, 1.989, 4.813], [3.918, -0.0, 6.162], [5.859, -0.031, 7.628], [5.848, 1.976, 9.006], [3.89, 1.989, 10.383], [3.918, 3.918, 0.689], [5.863, 3.89, 2.046], [5.847, 5.862, 3.428], [3.89, 5.847, 4.813], [3.918, 3.918, 6.164], [5.862, 3.948, 7.569], [5.847, 5.859, 9.006], [3.946, 5.847, 10.383]]}}, "superlattice_before_relaxing": {"cell_A": [[7.836, 0.0, 0.0], [0.0, 7.836, 0.0], [0.0, 0.0, 32.624]], "symbols": ["Si", "Si", "Si", "Si", "Si", "Si", "Si", "Si", "Si", "Si", "Si", "Si", "Si", "Si", "Si", "Si", "Si", "Si", "Si", "Si", "Si", "Si", "Si", "Si", "Si", "Si", "Si", "Si", "Si", "Si", "Si", "Si", "Si", "Si", "Si", "Si", "Si", "Si", "Si", "Si", "Si", "Si", "Si", "Si", "Si", "Si", "Si", "Si", "Ge", "Si", "Ge", "Ge", "Ge", "Ge", "Si", "Ge", "Si", "Si", "Si", "Ge", "Si", "Ge", "Ge", "Ge", "Ge", "Si", "Si", "Si", "Ge", "Ge", "Ge", "Si", "Si", "Si", "Ge", "Si", "Si", "Ge", "Si", "Si", "Ge", "Si", "Ge", "Ge", "Si", "Si", "Si", "Ge", "Ge", "Si", "Si", "Si", "Si", "Si", "Ge", "Si"], "positions_A": [[0.0, 0.0, 0.669], [1.959, 0.0, 2.006], [1.959, 1.959, 3.343], [0.0, 1.959, 4.68], [0.0, 0.0, 6.017], [1.959, 0.0, 7.354], [1.959, 1.959, 8.691], [0.0, 1.959, 10.028], [0.0, 0.0, 11.365], [1.959, 0.0, 12.702], [1.959, 1.959, 14.039], [0.0, 1.959, 15.377], [0.0, 3.918, 0.669], [1.959, 3.918, 2.006], [1.959, 5.877, 3.343], [0.0, 5.877, 4.68], [0.0, 3.918, 6.017], [1.959, 3.918, 7.354], [1.959, 5.877, 8.691], [0.0, 5.877, 10.028], [0.0, 3.918, 11.365], [1.959, 3.918, 12.702], [1.959, 5.877, 14.039], [0.0, 5.877, 15.377], [3.918, 0.0, 0.669], [5.877, 0.0, 2.006], [5.877, 1.959, 3.343], [3.918, 1.959, 4.68], [3.918, 0.0, 6.017], [5.877, 0.0, 7.354], [5.877, 1.959, 8.691], [3.918, 1.959, 10.028], [3.918, 0.0, 11.365], [5.877, 0.0, 12.702], [5.877, 1.959, 14.039], [3.918, 1.959, 15.377], [3.918, 3.918, 0.669], [5.877, 3.918, 2.006], [5.877, 5.877, 3.343], [3.918, 5.877, 4.68], [3.918, 3.918, 6.017], [5.877, 3.918, 7.354], [5.877, 5.877, 8.691], [3.918, 5.877, 10.028], [3.918, 3.918, 11.365], [5.877, 3.918, 12.702], [5.877, 5.877, 14.039], [3.918, 5.877, 15.377], [0.0, 7.836, 16.793], [1.976, 7.808, 18.144], [1.989, 1.974, 19.473], [7.806, 1.99, 20.859], [7.836, 0.0, 22.266], [1.977, 0.031, 23.673], [1.989, 1.977, 25.051], [0.031, 1.989, 26.43], [0.0, 3.918, 16.788], [1.973, 3.946, 18.091], [1.99, 5.862, 19.473], [0.031, 5.846, 20.859], [0.0, 3.918, 22.263], [1.974, 3.888, 23.614], [1.989, 5.86, 25.052], [7.805, 5.847, 26.43], [3.918, 0.0, 16.734], [5.86, 0.028, 18.144], [5.847, 1.974, 19.473], [3.946, 1.989, 20.858], [3.918, 0.0, 22.207], [5.859, 7.806, 23.673], [5.848, 1.976, 25.052], [3.89, 1.989, 26.428], [3.918, 3.918, 16.734], [5.863, 3.89, 18.091], [5.847, 5.862, 19.473], [3.89, 5.847, 20.858], [3.918, 3.918, 22.209], [5.862, 3.948, 23.614], [5.847, 5.859, 25.051], [3.946, 5.847, 26.428], [0.0, 7.836, 27.846], [1.976, 7.808, 29.197], [1.989, 1.974, 30.525], [7.806, 1.99, 31.912], [0.0, 3.918, 27.84], [1.973, 3.946, 29.144], [1.99, 5.862, 30.526], [0.031, 5.846, 31.912], [3.918, 0.0, 27.787], [5.86, 0.028, 29.197], [5.847, 1.974, 30.526], [3.946, 1.989, 31.911], [3.918, 3.918, 27.787], [5.863, 3.89, 29.144], [5.847, 5.862, 30.525], [3.89, 5.847, 31.911]]}, "superlattice_after_relaxing": {"cell_A": [[7.836, 0.0, 0.0], [0.0, 7.836, 0.0], [0.0, 0.0, 32.624]], "symbols": ["Si", "Si", "Si", "Si", "Si", "Si", "Si", "Si", "Si", "Si", "Si", "Si", "Si", "Si", "Si", "Si", "Si", "Si", "Si", "Si", "Si", "Si", "Si", "Si", "Si", "Si", "Si", "Si", "Si", "Si", "Si", "Si", "Si", "Si", "Si", "Si", "Si", "Si", "Si", "Si", "Si", "Si", "Si", "Si", "Si", "Si", "Si", "Si", "Ge", "Si", "Ge", "Ge", "Ge", "Ge", "Si", "Ge", "Si", "Si", "Si", "Ge", "Si", "Ge", "Ge", "Ge", "Ge", "Si", "Si", "Si", "Ge", "Ge", "Ge", "Si", "Si", "Si", "Ge", "Si", "Si", "Ge", "Si", "Si", "Ge", "Si", "Ge", "Ge", "Si", "Si", "Si", "Ge", "Ge", "Si", "Si", "Si", "Si", "Si", "Ge", "Si"], "positions_A": [[-0.0, -0.0, 0.678], [1.966, 0.006, 1.994], [1.962, 1.957, 3.342], [-0.002, 1.959, 4.673], [0.0, -0.0, 6.013], [1.958, 0.0, 7.353], [1.959, 1.958, 8.692], [0.0, 1.957, 10.03], [0.0, 0.0, 11.371], [1.957, -0.002, 12.713], [1.955, 1.965, 14.043], [0.005, 1.98, 15.387], [-0.0, 3.918, 0.687], [1.967, 3.912, 2.003], [1.962, 5.879, 3.333], [0.002, 5.877, 4.673], [0.0, 3.918, 6.013], [1.958, 3.918, 7.354], [1.959, 5.878, 8.692], [-0.0, 5.879, 10.03], [0.0, 3.918, 11.364], [1.957, 3.92, 12.703], [1.955, 5.871, 14.051], [-0.005, 5.856, 15.387], [3.918, -0.0, 0.643], [5.87, -0.006, 1.994], [5.874, 1.957, 3.333], [3.92, 1.959, 4.679], [3.918, -0.0, 6.016], [5.878, -0.0, 7.353], [5.877, 1.958, 8.692], [3.918, 1.957, 10.031], [3.918, 0.0, 11.374], [5.879, 0.002, 12.713], [5.881, 1.965, 14.051], [3.913, 1.981, 15.373], [3.918, 3.918, 0.651], [5.869, 3.924, 2.003], [5.874, 5.879, 3.342], [3.916, 5.877, 4.679], [3.918, 3.918, 6.017], [5.878, 3.918, 7.354], [5.877, 5.878, 8.692], [3.918, 5.879, 10.031], [3.918, 3.918, 11.367], [5.879, 3.916, 12.703], [5.881, 5.871, 14.043], [3.923, 5.855, 15.373], [0.0, 7.836, 16.76], [1.967, 7.814, 18.133], [1.985, 1.976, 19.464], [7.804, 1.99, 20.853], [7.836, -0.0, 22.263], [1.978, 0.031, 23.673], [1.99, 1.978, 25.055], [0.032, 1.992, 26.437], [0.0, 3.918, 16.744], [1.966, 3.941, 18.07], [1.986, 5.86, 19.455], [0.033, 5.846, 20.853], [0.0, 3.918, 22.258], [1.975, 3.887, 23.612], [1.989, 5.86, 25.055], [7.804, 5.844, 26.437], [3.918, 0.0, 16.739], [5.869, 0.022, 18.133], [5.85, 1.976, 19.455], [3.948, 1.989, 20.844], [3.918, 0.0, 22.2], [5.858, 7.805, 23.673], [5.847, 1.976, 25.055], [3.89, 1.991, 26.435], [3.918, 3.918, 16.727], [5.87, 3.896, 18.07], [5.851, 5.86, 19.464], [3.889, 5.847, 20.844], [3.918, 3.918, 22.2], [5.861, 3.949, 23.612], [5.846, 5.858, 25.055], [3.946, 5.845, 26.435], [-0.0, 7.836, 27.852], [1.977, 7.807, 29.202], [1.993, 1.967, 30.535], [7.811, 1.965, 31.925], [-0.0, 3.918, 27.855], [1.975, 3.948, 29.162], [1.993, 5.869, 30.545], [0.025, 5.871, 31.925], [3.918, -0.0, 27.792], [5.859, 0.03, 29.202], [5.843, 1.967, 30.545], [3.94, 1.967, 31.935], [3.918, 3.918, 27.8], [5.861, 3.888, 29.162], [5.844, 5.869, 30.535], [3.896, 5.87, 31.935]]}, "run_times": ["r²SCAN+rVV10 relaxation of a strained layer in VASP, 2 runs (4 to 32 atoms): 91 to 937 s each on 16 vCPUs (AMD EPYC).", "r²SCAN and HSE06 levels of a strained layer in VASP, 2 runs (4 to 32 atoms): 33 to 923 s each on 16 vCPUs (AMD EPYC).", "r²SCAN levels of a strained layer, without and with spin–orbit coupling, in VASP, 2 runs (4 to 32 atoms): 32 to 814 s each on 16 vCPUs (AMD EPYC).", "r²SCAN relaxation of the superlattice in VASP (96 atoms): 362 s on 60 vCPUs (AMD EPYC)."]}